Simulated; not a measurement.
{"material": "amorphous SiO₂/largely crystalline HfO₂ with an oxide layer of 75% Ca and 25% Mg", "family": "dipole layers between amorphous silica and largely crystalline hafnia", "design": {"dopant": "Ca", "codopant": "Mg", "share": 25}, "added_cations_1e14_per_cm2": {"Ca": 5.44, "Mg": 1.81}, "method": "Learned potentials made this structure. NEP89 quenched the two films, and PET-MAD relaxed them, and then, with every mass set to 25 u, melted the middle of the stack at 5000 K, held it at 3200 K for 4.5 ps, cooled it to 1400 K in 9 ps and then to 100 K, and relaxed it. r²SCAN at 500 eV (PAW, Γ point, dipole correction) then relaxed it for up to 12 steps, towards 0.12 eV/Å. Atoms tagged 0 stayed where the potentials put them, and those tagged 2 moved as one body. The undoped stacks' and crystalline oxides' values were calculated beforehand in the DFT code, with the same PAW files. A threshold shift is the vacuum step of a blank, which is the same stack with a layer of HfO₂, less this stack's.", "check_against_measurements": "This method missed its check: for six elements, differences between mean shifts were 0.32 V off, where 0.25 was allowed and predicting no change gives 0.44. That supports a large change's direction, and not its size. The other quantities are unchecked. No measured shift was compared for Ca.", "limits": "There is no silicon channel, gate metal or fixed charge, and the layer was put at the interface by hand. The potentials have no explicit long-range electrostatics. PET-MAD's energies favour large dipoles more than r²SCAN's do, so it probably exaggerates differences between layers. The slab's free faces can set its gap. The melt's height is fixed by an assumed volume for each oxide, which the added thickness mostly repeats.", "note": "This is one small glass. Its step scatters from glass to glass by 0.6 to 1.2 V, depending on the layer, so only the mean of many is a prediction. A state's shares are as the DFT code divides it among the atoms, and another division would give other shares.", "zero_of_the_shifts": "The blank only adds HfO₂ to HfO₂, which should shift nothing, yet its vacuum step lies 0.26 ± 0.05 V from that of the stack with no layer, for an unknown cause. So the zero of these shifts is unsure by about that much, and those from the blank were mostly more negative than the measured ones.", "threshold_shift_of_all_cells_V": {"mean": -0.756, "standard_error": 0.079, "cells": 127, "mean_from_the_stack_with_no_layer": -0.495}, "r2SCAN": {"vacuum_step_hafnia_less_silica_eV": -0.952, "slab_gap_eV": 4.313, "highest_filled_state_shares": {"O": 0.94, "Si": 0.0, "Hf": 0.04, "Mg": 0.0, "Ca": 0.02}, "lowest_empty_state_shares": {"O": 0.39, "Si": 0.0, "Hf": 0.61, "Mg": 0.0, "Ca": 0.0}, "threshold_shift_V": -0.666, "largest_force_left_eV_per_angstrom": 1.313, "dopants": {"Ca": {"effective_coordination_number": 4.43, "oxygen_bond_angstrom": 2.287, "share_of_its_oxygens_on_Si": 0.46, "share_of_its_oxygens_on_Hf": 0.62}, "Mg": {"effective_coordination_number": 4.31, "oxygen_bond_angstrom": 2.025, "share_of_its_oxygens_on_Si": 0.88, "share_of_its_oxygens_on_Hf": 0.5}}, "Si_O_Si_bridges": 40, "oxygens_on_one_Si": 16, "O_O_bonds": 0}, "structure_from_the_learned_potentials": {"cell_angstrom": [10.5, 10.5, 28.0], "elements": "O O O O Si O Si O O O O O Si O O Si Si Si O Si Si O O O Si O Si O O Si O O O Si O O O O O Si Si O O Si O O O O O Si Si O O O O O O Si Si O Si O O O Si Si O O Si O O Si O O Hf Hf O O O O O O O O O Hf Hf O Hf O Hf Hf Hf Hf O O Hf O Hf O O O O O O O O Hf Hf O Hf Hf Hf O O O Hf O O O O O O Hf O Hf O O O O O O Hf Hf O O O Hf O O O O Hf Hf O O O Mg Ca O Mg O O Ca Ca Ca O O Ca Ca", "tags": "1011000011011110101110010000111011011111000100010111010000001110010100101121121211222112121112222122121112122222112222212112111112122121111222121111111111111111", "positions_angstrom": [[3.558, 8.52, 9.888], [8.443, 6.073, 7.58], [5.856, 9.459, 15.163], [5.225, 0.215, 11.76], [9.724, 2.888, 8.062], [2.887, 0.908, 7.766], [4.263, 3.494, 6.734], [10.034, 6.24, 5.57], [0.88, 9.357, 9.764], [1.703, 3.506, 11.278], [4.219, 4.968, 6.067], [9.554, 6.616, 9.853], [3.7, 1.662, 8.954], [4.153, 6.039, 10.511], [10.458, 5.374, 11.836], [7.697, 0.242, 5.591], [2.907, 2.434, 11.596], [8.454, 5.959, 5.947], [9.576, 2.896, 11.74], [0.416, 3.83, 12.15], [3.91, 4.778, 14.489], [3.634, 6.554, 7.929], [2.22, 6.694, 5.764], [2.743, 1.762, 13.043], [1.938, 1.7, 6.68], [7.77, 4.581, 5.357], [6.352, 8.117, 5.851], [4.83, 7.526, 5.707], [7.666, 4.781, 9.878], [6.145, 0.528, 10.479], [5.403, 0.514, 17.121], [3.028, 2.708, 5.978], [8.92, 8.864, 8.752], [8.834, 5.441, 9.012], [8.655, 2.882, 6.874], [9.391, 1.845, 9.292], [6.006, 5.519, 12.191], [3.505, 5.536, 13.126], [2.769, 1.472, 10.251], [9.114, 1.555, 10.859], [7.491, 9.409, 8.234], [9.236, 10.458, 5.148], [0.541, 7.594, 7.665], [0.582, 9.502, 11.339], [6.641, 9.567, 5.119], [3.904, 3.24, 8.326], [10.012, 4.357, 8.696], [6.728, 9.787, 9.616], [6.643, 8.289, 7.434], [3.239, 7.031, 9.514], [6.398, 0.315, 15.76], [4.686, 7.802, 12.625], [7.672, 0.173, 7.225], [1.806, 9.748, 12.311], [0.144, 10.117, 7.433], [0.609, 8.67, 5.264], [5.844, 3.1, 6.563], [0.024, 8.908, 8.513], [0.727, 7.261, 6.065], [7.322, 1.73, 5.039], [0.314, 6.653, 10.857], [4.422, 2.987, 11.52], [1.712, 6.579, 10.059], [1.306, 0.767, 5.508], [0.179, 10.134, 5.802], [4.602, 6.294, 12.114], [0.671, 2.4, 7.48], [0.018, 7.998, 11.739], [3.73, 6.478, 6.331], [7.495, 7.1, 5.305], [5.263, 1.35, 9.328], [7.357, 3.101, 5.946], [7.82, 1.821, 18.912], [10.214, 10.443, 17.355], [7.524, 7.138, 22.533], [1.058, 3.877, 18.845], [10.291, 5.36, 19.326], [8.672, 1.888, 22.961], [7.805, 0.315, 16.623], [8.998, 3.639, 21.148], [10.244, 1.697, 15.404], [7.481, 5.406, 18.633], [3.421, 5.384, 22.958], [1.024, 3.635, 20.955], [0.985, 8.887, 22.913], [1.038, 10.37, 18.845], [9.309, 1.82, 17.254], [8.673, 8.886, 22.961], [6.629, 3.596, 18.816], [6.272, 3.64, 20.948], [3.872, 1.903, 17.582], [1.309, 2.973, 15.384], [0.776, 7.183, 18.759], [7.524, 3.638, 22.534], [3.427, 8.891, 22.957], [6.231, 8.889, 22.902], [4.863, 8.89, 21.427], [5.293, 3.574, 17.172], [10.115, 8.888, 21.439], [3.426, 1.888, 22.957], [9.272, 9.024, 14.909], [3.743, 3.638, 21.14], [0.18, 3.638, 17.009], [0.601, 3.768, 13.719], [7.692, 4.916, 14.559], [3.748, 7.139, 21.148], [2.714, 1.711, 15.955], [4.863, 1.89, 21.427], [7.527, 0.137, 22.534], [0.982, 1.89, 22.915], [10.115, 1.889, 21.44], [2.277, 3.637, 22.538], [6.591, 0.151, 18.901], [7.657, 8.975, 18.63], [8.996, 7.141, 21.142], [6.226, 5.389, 22.905], [2.277, 7.138, 22.538], [6.274, 7.137, 20.946], [1.026, 7.141, 20.954], [5.014, 5.208, 19.264], [3.746, 0.141, 21.141], [2.148, 5.766, 18.274], [10.279, 8.861, 19.441], [2.281, 0.138, 22.539], [0.116, 1.954, 19.054], [6.474, 7.228, 18.619], [6.337, 1.615, 14.775], [5.205, 1.916, 19.309], [2.908, 3.46, 18.3], [0.979, 5.392, 22.906], [4.81, 7.095, 17.462], [8.669, 5.391, 22.957], [4.86, 5.388, 21.429], [3.955, 5.281, 17.529], [6.231, 1.891, 22.901], [5.205, 9.019, 19.287], [10.146, 7.258, 17.145], [6.435, 3.678, 15.37], [7.438, 7.326, 16.702], [8.999, 0.138, 21.148], [1.025, 0.137, 20.958], [6.274, 0.137, 20.948], [8.903, 8.81, 16.766], [10.111, 5.391, 21.433], [1.98, 8.66, 18.189], [7.842, 3.291, 16.858], [5.058, 5.51, 15.429], [3.76, 9.288, 11.682], [5.503, 4.218, 10.073], [4.721, 3.404, 14.225], [4.81, 1.73, 13.177], [2.721, 4.603, 15.594], [2.866, 0.532, 18.48], [0.306, 10.367, 14.213], [6.266, 7.358, 14.679], [8.067, 4.955, 12.271], [7.48, 1.404, 11.0], [9.939, 0.249, 11.503], [3.942, 9.132, 17.416], [8.858, 5.438, 16.752]]}, "structure_after_r2SCAN": {"cell_angstrom": [10.5, 10.5, 28.0], "elements": "O O O O Si O Si O O O O O Si O O Si Si Si O Si Si O O O Si O Si O O Si O O O Si O O O O O Si Si O O Si O O O O O Si Si O O O O O O Si Si O Si O O O Si Si O O Si O O Si O O Hf Hf O O O O O O O O O Hf Hf O Hf O Hf Hf Hf Hf O O Hf O Hf O O O O O O O O Hf Hf O Hf Hf Hf O O O Hf O O O O O O Hf O Hf O O O O O O Hf Hf O O O Hf O O O O Hf Hf O O O Mg Ca O Mg O O Ca Ca Ca O O Ca Ca", "tags": "1011000011011110101110010000111011011111000100010111010000001110010100101121121211222112121112222122121112122222112222212112111112122121111222121111111111111111", "positions_angstrom": [[3.554, 8.676, 9.648], [8.443, 6.073, 7.58], [6.611, 9.007, 14.828], [5.208, 0.278, 11.688], [9.724, 2.888, 8.062], [2.887, 0.908, 7.766], [4.263, 3.494, 6.734], [10.034, 6.24, 5.57], [0.856, 9.375, 9.765], [1.702, 3.463, 11.25], [4.219, 4.968, 6.067], [9.66, 6.588, 9.895], [3.756, 1.646, 8.926], [4.436, 6.306, 10.471], [10.58, 5.395, 11.899], [7.697, 0.242, 5.591], [3.082, 2.608, 11.432], [8.454, 5.959, 5.947], [9.6, 2.942, 11.73], [0.464, 3.82, 12.197], [4.677, 4.464, 14.145], [3.634, 6.554, 7.929], [2.22, 6.694, 5.764], [3.071, 1.99, 12.94], [1.938, 1.7, 6.68], [7.77, 4.581, 5.357], [6.352, 8.117, 5.851], [4.83, 7.526, 5.707], [7.645, 4.865, 9.802], [6.178, 0.586, 10.441], [6.274, -0.006, 16.808], [3.028, 2.708, 5.978], [8.915, 8.816, 8.716], [8.888, 5.48, 9.0], [8.655, 2.882, 6.874], [9.354, 1.88, 9.28], [6.384, 6.443, 12.366], [4.098, 5.422, 13.018], [2.889, 1.454, 10.27], [9.088, 1.614, 10.854], [7.491, 9.409, 8.234], [9.236, 10.458, 5.148], [0.541, 7.594, 7.665], [0.503, 9.588, 11.327], [6.641, 9.567, 5.119], [3.904, 3.24, 8.326], [10.012, 4.357, 8.696], [6.782, 9.811, 9.636], [6.643, 8.289, 7.434], [3.33, 7.138, 9.507], [7.22, -0.158, 15.416], [4.081, 8.018, 12.522], [7.672, 0.173, 7.225], [1.768, 9.97, 12.209], [0.144, 10.117, 7.433], [0.609, 8.67, 5.264], [5.844, 3.1, 6.563], [0.024, 8.908, 8.513], [0.727, 7.261, 6.065], [7.322, 1.73, 5.039], [0.43, 6.677, 10.913], [4.453, 3.313, 11.118], [1.854, 6.62, 10.138], [1.306, 0.767, 5.508], [0.179, 10.134, 5.802], [4.797, 6.666, 12.119], [0.671, 2.4, 7.48], [0.106, 8.04, 11.755], [3.73, 6.478, 6.331], [7.495, 7.1, 5.305], [5.314, 1.309, 9.219], [7.357, 3.101, 5.946], [8.695, 1.348, 18.486], [11.147, 9.92, 16.87], [8.415, 6.638, 22.132], [1.928, 3.347, 18.422], [11.191, 4.843, 18.931], [9.563, 1.388, 22.56], [8.663, -0.149, 16.209], [9.889, 3.14, 20.747], [11.224, 1.139, 15.007], [8.383, 4.851, 18.266], [4.312, 4.884, 22.558], [1.915, 3.135, 20.554], [1.876, 8.388, 22.513], [1.889, 9.873, 18.439], [10.191, 1.347, 16.8], [9.564, 8.386, 22.56], [7.516, 3.086, 18.447], [7.164, 3.14, 20.548], [4.773, 1.434, 17.088], [2.144, 2.475, 14.789], [1.683, 6.665, 18.387], [8.415, 3.138, 22.134], [4.318, 8.392, 22.557], [7.122, 8.39, 22.502], [5.754, 8.39, 21.027], [6.179, 3.107, 16.797], [11.006, 8.389, 21.038], [4.318, 1.389, 22.556], [9.915, 8.354, 14.692], [4.634, 3.138, 20.739], [1.057, 3.072, 16.619], [0.838, 3.654, 13.731], [8.326, 4.637, 14.208], [4.639, 6.639, 20.747], [3.937, 1.34, 15.204], [5.754, 1.39, 21.027], [8.418, -0.363, 22.134], [1.874, 1.39, 22.515], [11.006, 1.389, 21.039], [3.168, 3.137, 22.137], [7.464, -0.32, 18.524], [8.502, 8.491, 18.334], [9.887, 6.641, 20.742], [7.118, 4.889, 22.504], [3.168, 6.638, 22.138], [7.165, 6.637, 20.546], [1.917, 6.641, 20.553], [5.91, 4.728, 18.883], [4.638, -0.359, 20.74], [3.034, 5.255, 17.906], [11.131, 8.354, 19.016], [3.173, -0.362, 22.139], [0.972, 1.423, 18.663], [7.33, 6.69, 18.308], [6.93, 1.19, 14.533], [6.063, 1.423, 18.908], [3.788, 2.94, 17.875], [1.87, 4.893, 22.506], [5.696, 6.609, 17.126], [9.56, 4.891, 22.557], [5.752, 4.888, 21.029], [4.82, 4.793, 17.164], [7.122, 1.391, 22.501], [6.054, 8.537, 18.915], [11.061, 6.714, 16.776], [7.212, 3.253, 14.991], [8.332, 6.77, 16.5], [9.891, -0.362, 20.748], [1.916, -0.363, 20.558], [7.166, -0.362, 20.547], [9.756, 8.253, 16.577], [11.002, 4.892, 21.033], [2.848, 8.166, 17.772], [8.736, 2.787, 16.326], [5.833, 5.049, 15.165], [3.592, 9.514, 11.399], [5.451, 4.455, 9.647], [5.575, 3.199, 13.639], [4.967, 1.298, 13.446], [3.517, 4.102, 15.226], [3.656, 0.09, 17.883], [1.13, 9.564, 14.343], [7.186, 6.918, 14.584], [8.106, 5.124, 12.014], [7.454, 1.502, 10.979], [9.814, 0.246, 11.389], [4.83, 8.632, 17.035], [9.791, 4.906, 16.27]]}, "run_times": ["melt and quench of 2 cells with the learned potential PET-MAD, 64 runs (160 atoms): 1,933 to 5,438 s each on 4 vCPUs (AMD EPYC, Intel Xeon).", "r²SCAN relaxation, 127 runs (160 atoms): 93 to 488 s each on 16 vCPUs (AMD EPYC, Intel Xeon).", "HSE06 single point, 4 runs (160 atoms): 426 to 916 s each on 16 vCPUs (AMD EPYC, Intel Xeon)."]}